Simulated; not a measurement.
{"formula": "Ba4SrHf5O15", "space_group": "R-3m", "property": "effective masses", "method": {"name": "r²SCAN without spin–orbit coupling or phonons, as the bare bands' conductivity masses, averaged over each edge's carriers at 300 K", "program": "The DFT code and BoltzTraP2 26.3.1", "known_error": "In our tests against HSE06 with spin–orbit coupling, r²SCAN's mean masses were 8% off for the electrons of 12 semiconductors and 13% off for the holes of nine, which were mostly too light."}, "notes": ["A carrier's mass is the harmonic mean over directions.", "The distance to the next band is the least at one k-point, among the states within 0.1 eV of the edge.", "The calculated cell is nearly 5 copies of a smaller one. That folds the bands, so the next band can be the same one, brought from another wavevector.", "The remaining notes are on the crystal's structure and ground state.", "The gap in r²SCAN is typically 20 to 30% too narrow, by our tests."], "structure": {"cell": {"a": 5.892, "c": 36.061}, "sites": [["Ba", "6c", 0, 0, 0.1999], ["Ba", "6c", 0, 0, 0.3996], ["Sr", "3a", 0, 0, 0], ["Hf", "3b", 0, 0, 0.5], ["Hf", "6c", 0, 0, 0.0995], ["Hf", "6c", 0, 0, 0.3003], ["O", "9e", 0.5, 0, 0], ["O", "18h", 0.1654, 0.8346, 0.9341], ["O", "18h", 0.1666, 0.8334, 0.1332]], "relaxed_in": "r²SCAN", "starting_structure": "a calculated one from the Materials Project"}, "values": {"electron_mass_mₑ": 0.52, "electron_density_of_states_mass_mₑ": 1.3, "effective_density_of_conduction_states_at_300_K_per_cm3": 3.7e+19, "distance_to_the_next_conduction_band_eV": 0.0, "hole_mass_mₑ": 2.2, "hole_masses_by_direction_mₑ": {"in the ab plane": 2.2, "along c": 2.2}, "hole_density_of_states_mass_mₑ": 6.3, "effective_density_of_valence_states_at_300_K_per_cm3": 4e+20, "distance_to_the_next_valence_band_eV": 0.0}, "ground_state": {"method": "r²SCAN", "program": "dft", "energy_above_hull_meV_per_atom": 9, "magnetic_order": "none"}, "notes_on_the_results": {"notes": ["Three bands meet at the conduction bottom, to within 5 meV.", "Three bands meet at the valence top, to within 5 meV."]}, "run_times": {"this_property": ["r²SCAN single point with band energies, 6 runs (25 atoms, 32 k-points): from 13 s (bands at 26 k-points) to 81 s (bands at 320 k-points) on 16 vCPUs (AMD EPYC), summing to 4.3 min.", "BoltzTraP2, band interpolation and Boltzmann transport (25 atoms, 15 bands, 439 irreducible k-points): 25 s on 4 vCPUs (AMD EPYC).", "Together these used 70 vCPU-minutes."]}}